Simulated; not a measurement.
{"formula": "CaYbNBr", "space_group": "R3m", "property": "band gap", "method": {"name": "HSE06, without phonons or spin–orbit coupling, but for the values that name the coupling", "program": "dft", "known_error": "In our tests on two compounds of divalent ytterbium, HSE06's gap without spin–orbit coupling was 0.3 and 0.85 eV narrower than the measured one."}, "notes": ["HSE06's band edges were sought on its k-mesh, at points where the ground state's bands lie at or near their edges, and where its own levels pointed to a narrower gap. So a place that symmetry doesn't fix is usually taken from those bands, and is only rough.", "The change that spin–orbit coupling makes to the gap is from HSE06 made self-consistent with it.", "HSE06 puts ytterbium's filled 4f levels too high, so a gap that starts from them is too narrow, and far too narrow with the coupling.", "Coordinates of k are in the reciprocal axes of the conventional cell.", "The remaining notes are on the crystal's structure and ground state.", "r²SCAN binds trivalent Yb too weakly, by about 0.6 eV for each Yb atom beyond its usual error, and divalent YbCl₂ by 0.4, in our tests against measurement.", "r²SCAN puts ytterbium's filled 4f states too high, so the real gap may be much wider than r²SCAN's."], "structure": {"cell": {"a": 3.66, "c": 20.568}, "sites": [["Ca", "3a", 0, 0, 0], ["Yb", "3a", 0, 0, 0.4524], ["N", "3a", 0, 0, 0.7296], ["Br", "3a", 0, 0, 0.2269]], "relaxed_in": "r²SCAN", "starting_structure": "a calculated one from the Open Quantum Materials Database"}, "values": {"band_gap_eV": 1.52, "gap_type": "indirect", "valence_top_at": "near k = (0.25, 0.25, 1.5)", "conduction_bottom_at": "zone-boundary point k = (0, 0.5, 1)", "least_direct_gap_eV": 1.55, "least_direct_gap_at": "zone-boundary point k = (0, 0.5, 1)", "band_gap_with_spin_orbit_eV": 0.97, "least_direct_gap_with_spin_orbit_eV": 1.0}, "ground_state": {"method": "r²SCAN", "program": "dft", "energy_above_hull_meV_per_atom": 32, "band_gap_eV": 0.1, "band_gap_with_spin_orbit_eV": 0.0, "magnetic_order": "none"}, "notes_on_the_results": {"notes": ["The remaining notes are on the crystal's structure and ground state.", "Spin–orbit coupling takes the ground state's density of states at the Fermi level from 0.00 to 2.32 per eV per atom."]}, "run_times": {"this_property": ["HSE06 single point with band energies (4 atoms, 256 k-points, bands at 2 k-points): 24 s on 16 vCPUs (AMD EPYC).", "HSE06+SOC single point with band energies (4 atoms, 256 k-points, bands at 1 k-point): 2.4 min on 16 vCPUs (Intel Xeon).", "Together these used 45 vCPU-minutes."]}}